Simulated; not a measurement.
{"formula": "Y2Rh3IrGe4", "space_group": "P-4m2", "property": "relaxed structure and formation energy", "method": {"name": "r²SCAN", "program": "dft", "known_error": "On alloys and other crystals with few anions or none in our tests, it missed measured formation enthalpies by 0.05 eV per atom and volumes by 1.5% on average. Its competing phases and elements may have used any of our builds. Put on one zero, their energies agreed within 0.13 meV per atom in nine of ten, but about one magnetic run in fifty ended in another state."}, "notes": ["A learned potential took the relaxation's first steps, and DFT finished it. No distortion of lower symmetry was looked for, except any that an order of spins or orbitals brings, so the crystal may be unstable against one.", "The values with spin–orbit coupling rest on a further run, with no atom moved. All the others leave it out.", "The hull is built from a list of measured and predicted phases of these elements, in the same method. Most of those were relaxed by a learned potential and then loosely by DFT, which in a few left the potential's cell as it was.", "In our tests the cohesive energies of 22 transition metals missed by 0.4 eV per atom on average, and a compound carries its elements' errors in proportion.", "The states at the Fermi level are averaged over about 0.1 eV.", "A label such as Rh1 counts that element's sites, in the structure's order.", "The formation energy is relative to hcp Y (ferromagnetic in r²SCAN, unlike the real metal; the moments lower that metal by about 40 meV per Y atom), fcc Rh, fcc Ir and diamond Ge.", "Our list of phases has no other structure of this formula, so none was compared."], "values": {"formation_energy_eV_per_atom": -0.928, "energy_above_hull_meV_per_atom": 1, "cohesive_energy_eV_per_atom": 5.65, "band_gap_eV": 0.0, "states_at_fermi_level_per_eV_per_atom": 0.45, "unenhanced_sommerfeld_coefficient_mJ_per_K2_per_mol_of_atoms": 1.05, "density_g_per_cm3": 9.23, "volume_Å3_per_atom": 17.43, "magnetic_order": "none", "formation_energy_with_spin_orbit_eV_per_atom": -0.923, "band_gap_with_spin_orbit_eV": 0.0, "states_at_fermi_level_with_spin_orbit_per_eV_per_atom": 0.45, "dimensions_of_bonding": 3, "is_polar": false, "nearest_neighbours_Å": {"Rh–Ge": 2.44, "Ir–Ge": 2.45, "Y–Ge": 3.16}, "neighbours": {"Y": "8 Ge (4 at 3.16 and 4 at 3.18 Å), 6 Rh (2 at 3.28 and 4 at 3.31 Å) and 2 Ir at 3.28 Å", "Rh1 and Rh2": "4 Ge at 2.44 Å, 4 Rh at 2.91 Å and 4 Y at 3.31 Å", "Rh3": "4 Ge at 2.45 Å, 4 Ir at 2.91 Å and 4 Y at 3.28 Å", "Ir": "4 Ge at 2.45 Å, 4 Rh at 2.91 Å and 4 Y at 3.28 Å", "Ge1": "2 Rh at 2.45 Å, 2 Ir at 2.45 Å, 1 Ge at 2.51 Å and 4 Y at 3.16 Å", "Ge2": "4 Rh at 2.44 Å, 1 Ge at 2.51 Å and 4 Y at 3.18 Å"}, "lowest_mixture_of_other_formulas": [{"formula": "YRh2Ge2", "space_group": "I4/mmm", "share_of_atoms": 0.688, "formation_energy_eV_per_atom": -0.955, "structure_is_from": "the Materials Project"}, {"formula": "Y4Ir7Ge6", "space_group": "Im-3m", "share_of_atoms": 0.212, "formation_energy_eV_per_atom": -0.942, "structure_is_by_analogy": true}, {"formula": "RhGe", "space_group": "Pnma", "share_of_atoms": 0.05, "formation_energy_eV_per_atom": -0.558, "structure_is_from": "the Materials Project"}, {"formula": "YIrGe2", "space_group": "Immm", "share_of_atoms": 0.05, "formation_energy_eV_per_atom": -0.875, "structure_is_from": "the Materials Project"}], "energy_above_that_mixture_meV_per_atom": 1}, "structure": {"cell": {"a": 4.115, "c": 10.294}, "sites": [["Y", "2g", 0, 0.5, 0.2519], ["Rh", "1a", 0, 0, 0], ["Rh", "1b", 0.5, 0.5, 0], ["Rh", "1c", 0.5, 0.5, 0.5], ["Ir", "1d", 0, 0, 0.5], ["Ge", "2g", 0, 0.5, 0.6289], ["Ge", "2g", 0, 0.5, 0.8728]], "relaxed_in": "r²SCAN", "before_relaxation": {"source": "a guess, made by putting other elements into another crystal's structure, and relaxing or resizing it with learned potentials", "space_group": "P-4m2", "cell": {"a": 4.112, "c": 10.287}, "sites": [["Y", "2g", 0, 0.5, 0.252], ["Rh", "1a", 0, 0, 0], ["Rh", "1b", 0.5, 0.5, 0], ["Rh", "1c", 0.5, 0.5, 0.5], ["Ir", "1d", 0, 0, 0.5], ["Ge", "2g", 0, 0.5, 0.6293], ["Ge", "2g", 0, 0.5, 0.8726]]}}, "notes_on_the_results": {"notes": ["The relaxed crystal is itself among the listed phases, one built by analogy with a form of La₂Rh₃IrGe₄.", "No lower state came from starting with parallel or opposed spins."]}, "run_times": {"relaxation_and_ground_state": ["The learned potential PET-MAD, first guess at the structure, which DFT may not use (10 atoms): 14 s on 4 vCPUs (AMD EPYC).", "r²SCAN single point, 10 runs (10 atoms): from 12 s (196 k-points, light settings) to 23 s (196 k-points, spin-polarised, light settings) on 4 vCPUs (AMD EPYC), summing to 3.1 min.", "r²SCAN single point, 2 runs (20 atoms, 108 k-points, spin-polarised, light settings): 25 to 29 s each on 16 vCPUs (AMD EPYC).", "r²SCAN relaxation (10 atoms, 256 k-points, 5 steps): 12 s on 16 vCPUs (AMD EPYC).", "r²SCAN single point with band energies (10 atoms, 256 k-points, bands at 126 k-points): 12 s on 16 vCPUs (AMD EPYC).", "r²SCAN single point with density of states (10 atoms, 147 k-points, 1,176-point k-mesh for the density of states): 31 s on 4 vCPUs (AMD EPYC).", "r²SCAN+SOC single point with density of states (10 atoms, 147 k-points, 1,176-point k-mesh for the density of states): 35 s on 16 vCPUs (AMD EPYC).", "Together these used 46 vCPU-minutes."]}}